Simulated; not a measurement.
{"step": "CH2CCH* → CH2CC* + H*", "face": "η₂-CuAl(001)", "about": "Part of a network of reactions for the thermal atomic layer deposition of CuAl on itself. The slab was cut from the crystal at rev-vdW-DF2's lattice (a = 12.064, b = 4.085, c = 6.914 Å), and is 11.3 Å thick, with its lowest 70% of atoms held and Al and Cu outermost. That cell is monoclinic, with β = 124.9°. In rev-vdW-DF2 it had the lowest surface energy of 43 endings of 6 low-index faces that aren't polar, each in its smallest cell, at chemical potentials midway between those of the film's equilibria with its two neighbouring solids. In rev-vdW-DF2's tests of this slab with Cl, CO and an adatom, a finer k-mesh than the energies' moved an energy of adsorption by up to 0.02 eV (1.6%), a wider cell (where the site was the same) by 0.01 eV (1.1%), and more held layers by 0.05 eV (3.6%), where the percentages are of those energies' mean size. The film is taken to be this form of the crystal, though it may grow in another, or be amorphous.", "method": "Plane-wave PAW DFT in our DFT code. rev-vdW-DF2 made the structures and vibrations, from starts that learned potentials proposed, and r²SCAN+rVV10, optB88-vdW and RPBE are single points on those structures. optB88-vdW is close kin to rev-vdW-DF2, so their agreement shows little, and RPBE has no dispersion, so it binds large fragments too weakly. A star marks what is adsorbed. Each fragment is alone in its cell on a clean face, where a film that grows is crowded and rough. Energies are electronic, with no zero-point energy unless they say so. The slab is Al60Cu55, with its lowest 80 atoms held, in a cell of 1.23 nm² by 27.5 Å, with a dipole correction. Its k-mesh is 2×2 shifted for structures and 3×3 shifted for energies, which are extrapolated from a Gaussian smearing of 0.2 eV. Each energy had a search for lower electronic states. rev-vdW-DF2's also tested for a magnet, and the other methods have spin only where it found one. Wavenumbers are with the slab held still, so by the reduced mass the stretch of a bond to one of its atoms is too low, by up to about half where that atom is much the lighter. Reactants and products are each at their lowest found, and apart, from runs that aren't among those timed here. Atoms count as bonded within 1.22 times the sum of their covalent radii plus 0.1 Å, and hollows of different stacking aren't told apart.", "search": "The learned potential PET-MAD began 18 scans and 40 guesses with the bonds half made, and refined the lowest, which it also tried at 24 other places. Another learned potential climbed from 32 copies of the lowest tops. DFT tried 4 of the lowest paths, and a lower one may exist. Moves between sites and conformers are taken to be faster than the step. One calculator jumped between all these structures, which is the likely cause of any warning on its trajectory's energy.", "known_errors": ["Against 15 barriers of small molecules on Ru, Rh, Ir and NiAl, derived from measurements (three are those of functionals that match molecular beams, one of them RPBE), the mean absolute error was 0.41 eV (46% of the mean size) in rev-vdW-DF2, 0.50 (55%) in r²SCAN+rVV10, 0.35 (39%) in optB88-vdW and 0.16 (18%) in RPBE. On average rev-vdW-DF2 put the 7 from the gas 0.56 eV (77%) too low, the 5 splittings on the surface 0.29 eV (31%) too low and the 3 recombinations 0.28 eV (22%) too high. In rev-vdW-DF2, 29 differences between them of over 0.2 eV (0.87 on average) were 58% off, and 86% had the right sign. So rev-vdW-DF2 missed our pass mark (0.2 eV and 25%, with differences under 50% off and 85% right in sign). RPBE met it. Trends between faces are barely tested. No measured case had a halogen, a precursor or a large ligand, or was on Mo or a silicide.", "A random 162 steps were searched again on PET-MAD alone, about three times as hard and from another seed. In rev-vdW-DF2 its top was over 0.1 eV lower (about 14% of a typical barrier) in 24, and that much higher in 11. Only 10 of the lower ones were converged saddles that lead to the products, and those were at most 0.5 eV lower.", "As a test of the program alone, VASP made r²SCAN+rVV10 single points on the same structures for 1099 steps of smaller fragments without spin. Its barriers differed from our DFT code's by a mean 0.004 eV (0.6% of their mean size), and by at most 0.03."], "outcome": "The top is a saddle that was converged on DFT's forces, with a negative curvature along its mode. DFT relaxations from its two sides gave the structures before and after it. Those could stop at 0.05 eV/Å, so either may be a shelf and no true minimum.", "top_above_the_reactants_eV": {"rev-vdW-DF2": 1.27, "r²SCAN+rVV10": 1.32, "optB88-vdW": 1.26, "RPBE": 1.32, "range": "0.06 eV, 5% of their mean size (0.06 eV without RPBE)"}, "reaction_energy_eV": {"rev-vdW-DF2": 0.57, "r²SCAN+rVV10": 0.63, "optB88-vdW": 0.53, "RPBE": 0.64, "range": "0.11 eV, 19% of their mean size (0.10 eV without RPBE)", "signs": "agree"}, "rates": {"about": "By transition-state theory, at kT/h over the highest in free energy of the top and the two sides, with no tunnelling, diffusion or count of equivalent paths. Where two fragments meet, a constant is per site, and is to be multiplied by both coverages. The adsorbate's atoms vibrate harmonically on a rigid slab, with imaginary modes and those under 50 cm⁻¹ raised to that, which understates the entropy of what is loosely bound.", "°C": [200, 300, 400], "forward": {"rev-vdW-DF2_zero_point_change_to_the_top_eV": -0.16, "rev-vdW-DF2_prefactor_over_the_top_at_300_°C_per_s": "1.3e+13", "log10_rate_constant_per_s": {"rev-vdW-DF2": [1.2, 3.3, 4.8], "r²SCAN+rVV10": [0.7, 2.9, 4.5], "optB88-vdW": [1.3, 3.4, 4.9], "RPBE": [0.7, 2.9, 4.5], "range": [0.6, 0.5, 0.4], "range_without_RPBE": [0.6, 0.5, 0.4]}}, "backward": {"rev-vdW-DF2_zero_point_change_to_the_top_eV": -0.04, "rev-vdW-DF2_prefactor_over_the_top_at_300_°C_per_s": "9.8e+12", "log10_rate_constant_per_s": {"rev-vdW-DF2": [5.9, 7.2, 8.1], "r²SCAN+rVV10": [6.1, 7.4, 8.2], "optB88-vdW": [5.6, 6.9, 7.8], "RPBE": [6.2, 7.4, 8.3], "range": [0.6, 0.5, 0.5], "range_without_RPBE": [0.5, 0.5, 0.4]}}}, "in_rev-vdW-DF2": {"apart": {"CH2CCH*": "C to 1 Al and 1 Cu; C to 2 Al; C to 1 Al", "CH2CC*": "C to 2 Al and 2 Cu; C to 2 Al; C to 1 Al", "H*": "H to 1 Al"}, "along_the_path": {"before": {"eV_against_the_top_on_the_structures_mesh": -1.28, "parting_C1–H2_Å": 1.11, "bonded": "C to 1 Al and 1 Cu; C to 2 Al; C to 1 Al"}, "top": {"eV_against_the_top_on_the_structures_mesh": 0.0, "parting_C1–H2_Å": 1.71, "bonded": "C to 1 Al (×3); H to 1 Cu"}, "after": {"eV_against_the_top_on_the_structures_mesh": -0.36, "parting_C1–H2_Å": 2.66, "bonded": "C to 2 Al; H to 1 Al and 1 Cu; C to 1 Al (×2)"}}, "at_the_top": {"bonds_to_the_slab_Å": {"C1–Al(s)": [1.95], "H2–Cu(s)": [1.64], "C3–Al(s)": [2.09], "C4–Al(s)": [2.06]}, "own_bonds_Å": {"C1–C3": 1.3, "C3–C4": 1.46, "C4–H5": 1.1, "C4–H6": 1.1}, "bader_charge_e": -2.0, "bader_charges_e": {"C1": -0.76, "H2": -0.2, "C3": -0.55, "C4": -0.52, "H5": 0.03, "H6": 0.0}, "work_function_eV": {"clean": 4.09, "with_it": 4.33}, "d_band_centre_of_the_bonded_atoms_when_clean_eV": -3.45, "largest_move_of_a_slab_atom_Å": 0.46, "wavenumbers_cm-1": "602i 181 216 251 346 395 490 505 636 696 935 993 1063 1143 1386 1636 2940 3005", "structure_Å": "C1 0.00 0.00 1.47; H2 -0.45 -1.65 1.34; C3 1.28 -0.02 1.71; C4 2.19 -1.12 2.04; H5 1.78 -1.75 2.84; H6 3.22 -0.83 2.26; Al(s) -1.45 -0.13 0.18; Cu(s) -0.45 -2.51 -0.06; Al(s) 1.78 1.34 0.20; Al(s) 2.09 -2.20 0.28"}}, "run_times": ["a search for a fragment's poses with the learned potential PET-MAD (121 atoms): 681 s on 16 vCPUs (AMD EPYC).", "a search for a step's saddles with the learned potential PET-MAD (121 atoms): 855 s on 16 vCPUs (Intel Xeon).", "rev-vdW-DF2 search for a saddle and its ends in our DFT code, with the learned potential PET-MAD choosing the steps, 2 runs (121 atoms): 925 to 2,035 s each on 16 vCPUs (Intel Xeon).", "rev-vdW-DF2 relaxation of a slab in our DFT code (115 atoms): 109 s on 16 vCPUs (Intel Xeon).", "rev-vdW-DF2 single point on a slab in our DFT code, with a search for lower electronic states, 3 runs (115 to 121 atoms): 61 to 764 s each on 16 vCPUs (Intel Xeon).", "r²SCAN+rVV10 single point on a slab in our DFT code, with a search for lower electronic states, 2 runs (115 to 121 atoms): 171 to 217 s each on 16 vCPUs (AMD EPYC).", "optB88-vdW single point on a slab in our DFT code, with a search for lower electronic states, 2 runs (115 to 121 atoms): 234 to 266 s each on 16 vCPUs (Intel Xeon).", "RPBE single point on a slab in our DFT code, with a search for lower electronic states, 2 runs (115 to 121 atoms): 43 to 58 s each on 16 vCPUs (AMD EPYC).", "searches for saddles and their ends with a learned potential, and not DFT (121 atoms): 23 s on one shared H100.", "rev-vdW-DF2 force constants of an adsorbate by finite differences in our DFT code (121 atoms): 793 s on 16 vCPUs (AMD EPYC)."]}